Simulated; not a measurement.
{"formula": "Ca2MgSe3", "space_group": "Immm", "property": "spin–orbit splittings at the band edges", "method": {"name": "r²SCAN with spin–orbit coupling", "program": "dft", "known_error": "In our tests on 11 semiconductors with no atom heavier than tellurium, r²SCAN's split-off energies were typically 5% under the measured ones (in Carrier and Wei, arXiv:cond-mat/0403409), while its gaps are usually too narrow, and its spin splittings have had only one test against measurement (Sakano et al., arXiv:1205.3005)."}, "notes": ["The bands, and so the gap, were made self-consistent with spin–orbit coupling, with no atom moved.", "The crystal has an inversion, which with time reversal keeps every level twofold, so no band's spins are split.", "Coordinates of k are in the reciprocal axes of the conventional cell.", "The remaining notes are on the crystal's structure and ground state.", "The gap in r²SCAN is typically 20 to 30% too narrow, by our tests."], "values": {"r²SCAN_gap_without_the_coupling_eV": 2.76, "r²SCAN_gap_with_the_coupling_eV": 2.64, "valence_top_at": "Γ", "conduction_bottom_at": "zone-boundary point k = (0, 0, 1)", "valence_split_off_energy_eV": 0.4, "valence_spin_splitting_meV": 0, "valence_spin_splitting_coefficient_α_eV_Å": 0, "conduction_spin_splitting_meV": 0, "conduction_spin_splitting_coefficient_α_eV_Å": 0}, "structure": {"cell": {"a": 4.074, "b": 5.842, "c": 12.25}, "sites": [["Ca", "4i", 0, 0, 0.3323], ["Mg", "2a", 0, 0, 0], ["Se", "2d", 0.5, 0, 0.5], ["Se", "4j", 0.5, 0, 0.1553]], "relaxed_in": "r²SCAN", "starting_structure": "a calculated one from the Alexandria database"}, "ground_state": {"method": "r²SCAN", "program": "dft", "energy_above_hull_meV_per_atom": 35, "magnetic_order": "none"}, "notes_on_the_results": {"notes": ["Without the coupling, the valence edge at Γ has three levels within 58 meV. With it, the second pair of levels there lies 41 meV lower than the first, and the third 421 meV lower. That fits one threefold level which the crystal field has split, with a split-off energy of 398 meV, though the levels' orbitals weren't examined.", "Without the coupling, the conduction edge isn't a threefold level that lies clear of the other bands, so it gets no split-off energy."]}, "run_times": {"this_property": ["r²SCAN+SOC single point with band energies (6 atoms, 64 k-points, with a search for the band edges over many further k-points): 10 s on 16 vCPUs (AMD EPYC)."]}}